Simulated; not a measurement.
{"material": "amorphous Y₂O₃", "defect": "interstitial Na", "method": "These results are calculated by density functional theory, in the hybrid HSE06 unless a key names another functional. The film is modelled by 6 periodic cells, with no surface, which were chosen from 12 for a low energy and a wide gap. First the learned potential PET-MAD-S 1.6 quenched them from the melt at about 600 K/ps, with springs to keep hot anions from pairing. r²SCAN then aged each by keeping whichever of over 100 local disturbances lowered it, and r²SCAN+rVV10 relaxed it to zero stress. Plain r²SCAN then relaxed its atoms once more. Each site is a random hollow of a cell. The film only relaxes about the defect, and isn't melted or annealed with it, so an impurity that was there during growth may be bonded otherwise. The search can move the defect by a bond or more, and to another place at each charge. Our plane-wave PAW DFT code relaxed each charge at fixed volume and spin, first in r²SCAN (500 eV) from distorted starts and from the neighbouring charges' structures, and then in HSE06 (450 eV) from the best of those, at the k-point (¼, ¼, ¼), with Γ too for the band edges. Spin–orbit coupling and zero-point motion are left out. Charged cells have Kumagai and Oba's correction, and vertical levels that of Gake et al., both in our own code, with the film's dielectric constants from perturbation theory in r²SCAN, at Γ in one to three of its cells.", "known_error": "In our tests, mostly on vacancies, H and main-group guests in oxides and nitrides, a site's thermodynamic level in HSE06 moved by 0.05 eV in VASP at the same structures (root mean square), by 0.2 in a cell four times as large, and by 0.2 with 60% more starts, which moved a mean of six sites by 0.1. Most hardly moved, and a few by 1 eV or more. Those starts moved HSE06's vertical levels by 0.4 eV, and formation energies in both HSE06 and r²SCAN by 0.2, apart from two sites in Si₃N₄. Where we compared them, HSE06's gaps of such cells lay from about 1.5 eV under measured ones (SiO₂ and AlN) to about 1 over (Nb₂O₅), so whether a level near an edge is in a real film's gap isn't settled.", "check_against_measurements": "In HSE06, eleven vertical levels in amorphous oxides were 0.9 eV from measured absorption, photoemission and detrapping energies (root mean square), which misses our bar of 0.6, though an absorption also has the attraction that these leave out. The error in a change was 1.2 eV, against 2.1 for predicting none. HSE06's thermodynamic levels in two silicate glasses failed against redox potentials in melts: under 80% of pairs were in order, and changes were worse than predicting none. A melt compensates each charge and these cells don't, and the errors follow the defect's charge, by about 1 eV for each unit.", "definitions": "A level is the Fermi level at which two relaxed charges are equal in energy, whatever barrier lies between them. A vertical level keeps the atoms of its first charge, and has no attraction between electron and hole. Each method's edges are its own highest filled and lowest empty levels of the same cell with nothing added. They can be tail states, and they and the film's own traps can lie on the miscoordinated atoms that a fast quench leaves. U is the level at which a charge gains an electron less that at which it loses one. It is given only at sites where every carrier is on or beside the defect, and the spin on the Na changes in both steps with no bond between anions made or broken, so its mean needn't be the difference of the mean levels. A carrier counts as spread if under about half of it lies in a sphere of 15 atoms' volume. So small a cell can't hold a shallow, hydrogen-like state. A state with no unpaired electron is spin-restricted. Each method has its own state of each charge, which is the lowest that it found, except that one with a spread carrier has to be 0.7 eV lower to count, and one with a carrier trapped elsewhere 0.5 eV. Charges that weren't tried can be lower, as the film itself can trap further carriers. A bond is any contact within 0.45 Å of the covalent radii's sum that no third atom bridges at over 80°. Formation energies have the Fermi level at the method's own valence edge, and exchange atoms with bcc Na. They leave out what the glass itself gained, where undoing the defect shows a gain. If the Na held all the change, its formal valence would be the charge. An atom's spin or share is that in its Voronoi cell.", "charges_tried": ["+1", "0"], "site": "6 of 6", "place_angstrom": [11.32, 7.43, 8.28], "the_host_cells_atoms_by_number_of_bonds_in_r2scan": {"O": {"3": 6, "4": 49, "5": 8}, "Y": {"5": 8, "6": 24, "7": 10}}, "structure_before_relaxing_made_from_the_r2scan_host": {"lattice_angstrom": [[11.605, -0.215, 0.183], [-0.215, 11.305, 0.391], [0.176, 0.379, 11.772]], "positions_angstrom": {"O1": [-0.41, 0.93, 12.12], "O2": [6.47, 3.55, 2.12], "O3": [4.42, 1.13, 8.62], "O4": [11.68, 0.71, 3.46], "O5": [8.88, 2.9, -0.3], "O6": [1.23, 11.81, 10.19], "O7": [3.0, 3.74, 3.3], "O8": [2.15, 9.4, 5.01], "O9": [9.16, 2.16, 5.66], "O10": [8.47, 10.74, 4.76], "O11": [7.64, 7.24, 1.96], "O12": [4.98, 7.55, 0.39], "O13": [8.04, 4.28, 8.83], "O14": [4.86, 3.92, 7.53], "O15": [8.66, 6.51, 5.47], "O16": [3.49, 5.86, 12.77], "O17": [0.85, 2.41, 6.83], "O18": [4.83, 4.09, 11.11], "O19": [11.3, 9.47, 8.98], "O20": [5.01, 6.1, 3.46], "O21": [5.11, 1.3, 1.24], "O22": [7.23, 9.46, 10.69], "O23": [4.6, -0.33, 10.94], "O24": [2.34, 4.78, 6.67], "O25": [6.36, 1.34, 4.34], "O26": [8.98, 1.95, 2.37], "O27": [11.36, -3.45, 5.2], "O28": [9.47, 0.13, 8.79], "O29": [1.27, 5.85, 9.19], "O30": [10.18, 9.02, 3.08], "O31": [7.47, 10.83, 1.96], "O32": [4.38, 6.94, 6.11], "O33": [2.37, 1.24, 0.44], "O34": [9.74, 6.92, 9.36], "O35": [5.02, 9.41, 8.68], "O36": [10.98, -0.19, 6.25], "O37": [11.0, 2.53, 9.35], "O38": [3.23, 0.76, 3.18], "O39": [2.44, 7.26, 3.02], "O40": [6.64, 6.77, 8.23], "O41": [6.85, 1.7, 10.5], "O42": [1.17, 6.44, 0.11], "O43": [11.4, 6.46, 3.01], "O44": [8.24, 9.14, 7.31], "O45": [4.02, 2.17, 5.59], "O46": [4.13, 6.34, 9.62], "O47": [10.5, 8.8, 11.59], "O48": [11.62, 3.65, 3.72], "O49": [10.12, 5.8, 12.34], "O50": [1.66, 9.56, 1.69], "O51": [8.98, 4.79, 3.36], "O52": [2.45, 3.23, 9.67], "O53": [2.2, -0.04, 7.03], "O54": [4.93, 9.97, 5.59], "O55": [4.92, 9.47, 2.63], "O56": [7.24, 1.13, 7.72], "O57": [1.97, 8.42, 8.15], "O58": [10.48, 4.89, 6.88], "O59": [6.31, 4.12, 5.04], "O60": [6.84, 8.33, 4.67], "O61": [0.95, 3.95, 12.55], "O62": [1.82, 8.77, -0.97], "O63": [6.85, 6.02, 11.0], "Y64": [6.01, 2.39, 6.48], "Y65": [12.11, 10.28, 11.99], "Y66": [0.63, 9.45, 6.77], "Y67": [9.24, 9.2, 9.6], "Y68": [9.89, -0.1, 2.38], "Y69": [11.25, 1.9, 5.21], "Y70": [2.97, 6.59, 7.81], "Y71": [7.95, 2.93, 3.99], "Y72": [4.27, 2.02, 10.8], "Y73": [4.12, 8.07, 4.18], "Y74": [10.21, 3.65, 1.7], "Y75": [6.04, 11.23, 9.72], "Y76": [6.54, 8.94, 1.12], "Y77": [1.57, 5.32, 2.31], "Y78": [12.02, 4.1, 8.07], "Y79": [7.13, 6.16, 3.88], "Y80": [2.92, 10.37, 9.27], "Y81": [4.12, 4.8, 5.22], "Y82": [8.73, 6.05, 7.61], "Y83": [3.48, 10.9, 1.71], "Y84": [4.79, 2.4, 3.14], "Y85": [0.05, 0.7, 8.11], "Y86": [0.46, 7.74, 9.99], "Y87": [3.21, 11.25, 5.59], "Y88": [0.73, 8.62, 3.51], "Y89": [3.0, 2.51, 7.56], "Y90": [2.8, 7.74, 0.74], "Y91": [7.24, 1.73, 0.84], "Y92": [6.44, 10.56, 4.01], "Y93": [8.85, 5.36, 10.76], "Y94": [1.61, 2.08, 2.36], "Y95": [0.57, 1.98, -0.86], "Y96": [9.12, 8.68, 5.16], "Y97": [5.59, 5.66, 12.82], "Y98": [9.82, 7.26, 1.63], "Y99": [5.84, 4.81, 9.26], "Y100": [2.65, 5.15, 10.88], "Y101": [10.55, 5.49, 4.78], "Y102": [6.04, 8.44, 6.84], "Y103": [8.75, 2.23, 9.43], "Y104": [8.59, 11.41, 6.92], "Y105": [5.78, 7.83, 10.08], "Na106": [11.32, 7.43, 8.28]}}, "gap_in_hse06_ev": 5.1, "gap_in_r2scan_ev": 4.08, "levels": [{"charges": "+1/0", "above_valence_edge_in_hse06_ev": 4.48, "below_conduction_edge_in_hse06_ev": 0.62, "above_valence_edge_in_r2scan_ev": 3.65, "notes_on_hse06": ["Here a carrier lies mainly on the film's atoms beyond the defect's first neighbours at charge 0, in a trap that the film has anyway or that the defect made."]}], "states_in_hse06": [{"charge": "+1", "unpaired_electrons": 0, "lowest_of_the_charges_tried_at_fermi_levels": "below 4.48 eV", "formation_energy_in_r2scan_ev": -2.19, "correction_included_in_hse06_ev": 0.18, "bonds_of_the_added_Na": "O at 2.31, O at 2.33, O at 2.37, O at 2.43, O at 2.60, O at 2.60 Å", "unpaired_electrons_tried_in_either_method": [0], "starts": {"HSE06": 1, "r²SCAN": 7}, "largest_force_ev_per_angstrom": 0.007, "relaxed_positions_of_atoms_that_moved_over_0.15_angstrom": {"O3": [4.29, 0.95, 8.85], "O8": [2.17, 9.53, 4.83], "O11": [7.44, 7.24, 1.93], "O18": [4.68, 3.94, 10.91], "O19": [11.26, 9.41, 8.77], "O23": [4.91, -0.51, 11.25], "O29": [1.18, 6.01, 9.16], "O42": [1.23, 6.27, 0.27], "O49": [10.22, 5.95, 12.14], "O51": [8.97, 4.92, 3.25], "O52": [2.18, 3.31, 9.51], "O57": [2.07, 8.58, 7.75], "O58": [10.62, 5.03, 6.92], "O62": [1.69, 8.58, -1.03], "Y66": [0.67, 9.73, 6.57], "Y72": [4.4, 1.86, 10.93], "Y76": [6.37, 9.14, 1.01], "Y80": [2.77, 10.2, 9.16], "Y82": [8.62, 5.86, 7.57], "Y86": [0.17, 7.42, 10.5], "Y97": [5.66, 5.86, 12.99], "Y98": [9.62, 7.26, 1.71], "Na106": [11.44, 7.03, 7.74]}}, {"charge": "0", "unpaired_electrons": 1, "carriers": "some trapped elsewhere in the film", "lowest_of_the_charges_tried_at_fermi_levels": "above 4.48 eV", "formation_energy_in_r2scan_ev": 1.46, "bonds_of_the_added_Na": "O at 2.31, O at 2.35, O at 2.38, O at 2.43, O at 2.59, O at 2.60 Å", "atoms_with_most_spin": [{"atom": "Y81", "spin": 0.15, "from_the_added_atom_angstrom": 5.3, "bonds": "O at 2.23, O at 2.36, O at 2.41, O at 2.41, O at 2.44, O at 2.64, O at 2.84 Å"}, {"atom": "Y77", "spin": 0.15, "from_the_added_atom_angstrom": 5.8, "bonds": "O at 2.21, O at 2.22, O at 2.30, O at 2.37, O at 2.40, O at 2.54, O at 2.69 Å"}, {"atom": "Y101", "spin": 0.12, "from_the_added_atom_angstrom": 3.4, "bonds": "O at 2.19, O at 2.23, O at 2.27, O at 2.32, O at 2.34, O at 2.63 Å"}, {"atom": "O39", "spin": 0.11, "from_the_added_atom_angstrom": 5.4, "bonds": "Y at 2.18, Y at 2.21, Y at 2.21, Y at 2.23 Å"}], "unpaired_electrons_tried_in_either_method": [1], "starts": {"HSE06": 2, "r²SCAN": 13}, "largest_force_ev_per_angstrom": 0.013, "relaxed_positions_of_atoms_that_moved_over_0.15_angstrom": {"O3": [4.26, 0.9, 8.89], "O8": [2.17, 9.56, 4.8], "O11": [7.42, 7.24, 1.95], "O14": [4.98, 3.65, 7.68], "O18": [4.7, 3.94, 10.95], "O19": [11.26, 9.41, 8.75], "O23": [4.9, -0.54, 11.29], "O24": [2.53, 4.69, 6.91], "O29": [1.18, 6.01, 9.15], "O39": [2.5, 7.42, 2.8], "O42": [1.26, 6.28, 0.24], "O49": [10.24, 5.95, 12.13], "O51": [8.99, 4.95, 3.25], "O52": [2.2, 3.29, 9.57], "O57": [2.08, 8.57, 7.73], "O58": [10.65, 5.02, 6.93], "O62": [1.64, 8.6, -1.07], "Y64": [6.17, 2.45, 6.39], "Y66": [0.68, 9.73, 6.55], "Y71": [7.98, 3.05, 3.9], "Y72": [4.39, 1.87, 10.94], "Y76": [6.34, 9.16, 1.01], "Y77": [1.72, 5.39, 2.42], "Y78": [12.13, 4.01, 8.17], "Y80": [2.75, 10.21, 9.14], "Y82": [8.64, 5.85, 7.56], "Y83": [3.42, 10.87, 1.86], "Y86": [0.17, 7.4, 10.5], "Y97": [5.68, 5.88, 13.0], "Y98": [9.6, 7.26, 1.71], "Na106": [11.46, 7.03, 7.72]}}]}